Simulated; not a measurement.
{"formula": "YAgO", "space_group": "P4/nmm", "property": "optical response and colour of a metal", "method": {"name": "r²SCAN", "program": "dft", "known_error": "In our tests on 21 metals, its reflectance near 633 nm missed the measured one by 4 percentage points in the median, but by 19 to 28 in copper, TiN and AuAl₂, and in an earlier test by 38 in VN."}, "notes": ["The spectrum is that of independent particles, without local fields or spin–orbit coupling. The free electrons' damping isn't calculated, but taken as 0.1 eV. The transitions between bands are smeared by 0.1 eV, and their lifetimes, which would smooth peaks and dips, are left out.", "A reflectance is a flat surface's at normal incidence, and the colour is that of its mirror reflection in daylight. They and ε are means over polarisations. The film is free-standing and has that mean ε, and the sunlight is AM1.5G. The sphere is far smaller than the wavelength, and a value for a range is a mean over photon energy.", "r²SCAN puts the filled d bands of Ag too high, so any transitions from them begin too low, in a true metal by some tenths of an eV.", "The lowest plasmon is taken as the first energy at which ε₁ rises through zero with an ε₂ under 2, or under 5 if that zero is sharp. The strongest peak of energy loss can lie far higher. Over 8 eV ε₁ often grazes zero, so the plasmon can be many eV wide, and another zero could have counted. Its energy hasn't been tested against measurement.", "The remaining notes are on the crystal's structure and ground state.", "r²SCAN puts Cu's and Ag's filled d levels too high, so such a compound's gap is typically 0.8 to 1.5 eV too narrow, and can close."], "structure": {"origin_choice": 2, "cell": {"a": 3.84, "c": 7.476}, "sites": [["Ag", "2c", 0.25, 0.25, 0.4385], ["Y", "2c", 0.25, 0.25, 0.8517], ["O", "2a", 0.75, 0.25, 0]], "relaxed_in": "r²SCAN", "starting_structure": "a calculated one from the Open Quantum Materials Database"}, "values": {"unscreened_plasma_energy_of_free_electrons_eV": 1.58, "least_unscreened_plasma_energy_over_polarisations_eV": 0.64, "polarisation_of_plasmon_and_onset": "across c", "lowest_plasmon_eV": 12.77, "interband_onset_eV": null, "reflectance_percent": {"450 nm": 42, "550 nm": 54, "633 nm": 59, "650 nm": 60}, "permittivity_at_633_nm": {"ε1": -0.37, "ε2": 6.9}, "interband_ε2": {"0.5 eV": 20, "0.75 eV": 35, "1 eV": 62, "1.25 eV": 20, "1.5 eV": 9.5, "2 eV": 7.1, "3 eV": 4.8, "5 eV": 3.7}, "plasmonic_quality_−ε1/ε2_at_633_nm": 0.05, "colour_CIELAB": {"L*": 79, "a*": -1, "b*": 12, "C*": 12}, "sunlight_absorbed_by_an_opaque_piece_percent": 44, "daylight_through_a_10_nm_film_percent": 49, "width_of_hyperbolic_range_eV": 1.06, "absorption_of_a_small_sphere_in_water_um2_per_um3": {"400 to 700 nm": 40, "700 to 1350 nm": 3.1}, "mean_interband_ε2_from_800_to_2500_nm": 32}, "ground_state": {"method": "r²SCAN", "program": "dft", "energy_above_hull_meV_per_atom": 81, "magnetic_order": "none"}, "notes_on_the_results": {"notes": ["The free electrons' plasma energy is 1.58 eV (1.9 across c and 0.6 along c). The plasmon is given for light polarised across c, where the crystal conducts best. That polarisation's ε₁ first rises through zero at 0.23 eV, but with an ε₂ of 64 that is too damped to count as a plasmon. The lowest zero that is sharp, or has little loss, is the plasmon at 12.77 eV. By axis, the lowest plasmons are: none under 8 eV (a zero at 0.23 eV is too damped) across c and 4.09 eV (a zero at 0.16 eV is too damped) along c.", "Up to 8 eV, the mean ε₂ of the transitions between bands has local peaks of 65 at 1.0 eV, 8.8 at 2.4 eV, 4.1 at 5.2 eV and 3.8 at 7.0 eV. For light polarised across c, the ε₂ of the transitions between bands is already over 1 at 0.3 eV, the lowest energy that is looked at, so no onset is given. A clear window, in which it stays under 1 just above the plasmon, is looked for only where the plasmon lies under 5 eV.", "At 633 nm, by axis, ε is −7.6 + 5.6i across c and 14 + 9.6i along c. Depending on the polarisation, it reflects 69% across c and 39% along c, a contrast of 30 points.", "Between 0.5 and 5 eV, a small sphere of it in water absorbs with its most prominent peak at 2.93 eV, where its cross-section for each volume is 57 μm² per μm³ and ε is −1.7 + 3.4i for the polarisation that absorbs most. The sphere's plasmon needs ε₁ near −3.5 and a small ε₂.", "From 1.19 eV to 2.25 eV the crystal is hyperbolic: ε₁ is negative for one polarisation and positive for another, and in both larger in size than ε₂. The loss matters least at 1.68 eV, where ε is −14 + 7.7i across c and 14 + 5.9i along c. Its lower end is set by the negative ε₁, and just beyond it ε is −40 + 42i across c. Its upper end is set by the positive ε₁, and just beyond it ε is 13 + 13i along c."]}, "run_times": {"this_property": ["r²SCAN single point with independent-particle optics (6 atoms, 512 k-points, 80 bands, k·p interpolation between the k-points): 37 s on 4 vCPUs (Intel Xeon)."]}}